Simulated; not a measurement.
{"formula": "Mn2CoGe", "space_group": "Imm2", "property": "surface energy and work function", "of": {"face": "(0 1 0)", "termination": "Mn2CoGe, with Mn2CoGe at 1.99 Å beneath it as cut"}, "method": {"name": "r²SCAN on a slab", "program": "dft", "known_error": "In our r²SCAN tests on four faces of Fe and Ni, work functions were 0.25 to 1.0 eV too low, and Fe's mean surface energy matched measurement; other magnets' are untested."}, "notes": ["The slab was started in the crystal's magnetic order, and no other was tried at the face.", "The surface stress is rough: in our test on one face of a metal, it went from 0.8 to 1.9 N/m with the mesh and the thickness.", "The moments are sizes, for each element's outermost atoms, however deep those lie. Each is within a sphere whose radius is about 0.4 of its atom's shortest bond, so a change in that bond at the face changes the value by that alone.", "The cut breaks 22.7 Mn–Co (2.59 to 2.81 Å), 22.7 Mn–Ge (2.59 to 2.77 Å), 7.6 Co–Ge (2.83 Å) and 7.6 Mn–Mn (2.81 Å) bonds per nm², for the two new faces together.", "The slab is bare and stoichiometric. A learned potential (PET-OMat) chose its cut and starting positions, from which r²SCAN relaxed it. A reconstruction may have been missed, and no other thickness was tried.", "The remaining notes are on the crystal's structure and ground state.", "r²SCAN puts the magnetic metals Cr, Fe and Co too low in energy beside many of their compounds, so one that has been made can seem unstable, most of all where that element is among its competing phases.", "r²SCAN can give a metal moments that are too large, or that the real one lacks, and can choose the wrong order.", "r²SCAN's large moments on Mn made several metals' volumes over 5% too large in our tests."], "caution": "The crystal's structure or ground state is in some doubt; see the notes after the results.", "values": {"surface_energy_J_per_m2": 1.53, "work_function_eV": 4.49, "tensile_surface_stress_averaged_over_directions_N_per_m": 2.6, "outer_atoms_move_out_from_slab_middle_A": {"Ge": 0.0, "Co": -0.2, "Mn": {"least": 0.1, "greatest": 0.23}}, "moment_within_spheres_of_topmost_atoms_μB": {"Mn": 3.95, "Co": 1.62}, "their_moment_within_spheres_in_the_crystal_μB": {"Mn": 3.45, "Co": 1.79}}, "structure": {"cell": {"a": 3.333, "b": 3.971, "c": 7.92}, "sites": [["Mn", "2a", 0, 0, 0], ["Mn", "2b", 0, 0.5, 0.2506], ["Co", "2a", 0, 0, 0.5024], ["Ge", "2b", 0, 0.5, 0.7565]], "relaxed_in": "r²SCAN", "starting_structure": "a calculated one from the Materials Project", "slab": {"atoms": 24, "thickness_A": 11.9, "surface_cell": {"a": 3.33, "b": 7.92, "gamma": 90.0}}}, "ground_state": {"method": "r²SCAN", "program": "dft", "energy_above_hull_meV_per_atom": 76, "magnetic_order": "antiferromagnetic"}, "notes_on_the_results": {"notes": ["The remaining notes are on the crystal's structure and ground state.", "The crystal's relaxation began in space group F-43m with 4 atoms in the primitive cell, and didn't keep that symmetry.", "Against the structure on which the magnetic orders were first compared, the lowest one's relaxation strains the crystal by up to 27.9%."]}, "run_times": {"this_property": ["The learned potential PET-OMat, first guess at the structure, which DFT may not use (8 atoms): 9 s on 4 vCPUs (AMD EPYC).", "The learned potential PET-OMat, screening and relaxations of candidate slabs, 3 runs (at most 96 atoms): from 33 s (1 face) to 2.2 min (13 faces) on 16 vCPUs, summing to 3.5 min.", "r²SCAN relaxation in a fixed cell, 4 runs (spin-polarised, cell with vacuum): from 10 min (24 atoms, 55 k-points, 5 steps) to 32 min (32 atoms, 55 k-points, 6 steps) on 16 vCPUs, summing to 76 min.", "r²SCAN relaxation in a fixed cell (24 atoms, 110 k-points, spin-polarised, cell with vacuum, 10 steps): 97 min on 32 vCPUs (Intel Xeon).", "r²SCAN single point, 7 runs (spin-polarised): from 1.7 min (8 atoms, 2,142 k-points) to 14 min (32 atoms, 119 k-points, cell with vacuum) on 16 vCPUs, summing to 47 min.", "r²SCAN single point (24 atoms, 238 k-points, spin-polarised, cell with vacuum): 69 min on 32 vCPUs (Intel Xeon).", "r²SCAN relaxation in a fixed cell, with its SCF unconverged (24 atoms, 110 k-points, spin-polarised, cell with vacuum, 3 steps): 22 min on 16 vCPUs (AMD EPYC).", "r²SCAN single point, with its SCF unconverged (24 atoms, 238 k-points, spin-polarised, cell with vacuum): 17 min on 16 vCPUs (AMD EPYC).", "Together these used 133 vCPU-hours.", "These runs were for 5 cuts of its faces together."]}}